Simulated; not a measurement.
{"formula": "La2Rh4P3", "space_group": "I-4m2", "property": "relaxed structure and formation energy", "method": {"name": "r²SCAN", "program": "dft", "known_error": "On compounds other than oxides and halides in our tests, it missed measured formation enthalpies by 0.06 eV per atom and volumes by 1.6% on average. Its competing phases and elements may have used any of our builds. Put on one zero, their energies agreed within 0.13 meV per atom in nine of ten, but about one magnetic run in fifty ended in another state."}, "notes": ["A learned potential took the relaxation's first steps, and DFT finished it. No distortion of lower symmetry was looked for, except any that an order of spins or orbitals brings, so the crystal may be unstable against one.", "The hull is built from a list of measured and predicted phases of these elements, in the same method. Most of those were relaxed by a learned potential and then loosely by DFT, which in a few left the potential's cell as it was.", "In our tests the cohesive energies of 22 transition metals missed by 0.4 eV per atom on average, and a compound carries its elements' errors in proportion.", "The states at the Fermi level are averaged over about 0.1 eV.", "A label such as Rh1 counts that element's sites, in the structure's order.", "The formation energy is relative to double hcp La, fcc Rh and black P (measured enthalpies usually start from red P or else from white P, which lies higher).", "Our list of phases has no other structure of this formula, so none was compared."], "structure": {"cell": {"a": 4.108, "c": 19.118}, "sites": [["La", "4e", 0, 0, 0.1282], ["Rh", "4e", 0, 0, 0.3038], ["Rh", "4f", 0, 0.5, 0.5007], ["P", "2c", 0, 0.5, 0.25], ["P", "4e", 0, 0, 0.4262]], "relaxed_in": "r²SCAN", "before_relaxation": {"source": "a calculated one, made by putting other elements into a structure from the Materials Project or the Crystallography Open Database and relaxing it with the learned potential PET-OMat", "space_group": "I-4m2", "cell": {"a": 4.104, "c": 19.321}, "sites": [["La", "4e", 0, 0, 0.1283], ["Rh", "4e", 0, 0, 0.3044], ["Rh", "4f", 0, 0.5, 0.5005], ["P", "2c", 0, 0.5, 0.25], ["P", "4e", 0, 0, 0.4266]]}}, "values": {"formation_energy_eV_per_atom": -1.243, "energy_above_hull_meV_per_atom": 9, "cohesive_energy_eV_per_atom": 5.66, "band_gap_eV": 0.0, "states_at_fermi_level_per_eV_per_atom": 0.28, "unenhanced_sommerfeld_coefficient_mJ_per_K2_per_mol_of_atoms": 0.67, "density_g_per_cm3": 8.05, "volume_Å3_per_atom": 17.93, "magnetic_order": "none", "dimensions_of_bonding": 3, "is_polar": false, "nearest_neighbours_Å": {"Rh–P": 2.3, "La–P": 3.09}, "neighbours": {"La": "6 P (4 at 3.09 and 2 at 3.11 Å) and 9 Rh at 3.18 to 3.36 Å [LaP₆ trigonal prism]", "Rh1": "3 P (2 at 2.30 and 1 at 2.34 Å) and 5 La (4 at 3.18 and 1 at 3.36 Å) [RhP₃ trigonal plane]", "Rh2": "4 P (2 at 2.48 and 2 at 2.50 Å), 4 Rh at 2.91 Å and 4 La (2 at 3.19 and 2 at 3.21 Å)", "P1": "4 Rh at 2.30 Å and 4 La at 3.11 Å [PRh₄La₄ triangular dodecahedron]", "P2": "5 Rh (1 at 2.34, 2 at 2.48 and 2 at 2.50 Å) and 4 La at 3.09 Å"}, "lowest_mixture_of_other_formulas": [{"formula": "La7Rh17P12", "space_group": "C2/m", "share_of_atoms": 0.8, "formation_energy_eV_per_atom": -1.214, "structure_is_by_analogy": true}, {"formula": "LaRhP", "space_group": "I4_1md", "share_of_atoms": 0.2, "formation_energy_eV_per_atom": -1.399, "structure_is_from": "the Materials Project"}], "energy_above_that_mixture_meV_per_atom": 9}, "notes_on_the_results": {"notes": ["Through its 6 P, La shares faces with 2 La, edges with 2 La and 9 Rh, and corners with 8 La (La–P–La 124 to 141°) and 10 Rh. Through its 3 P, Rh1 shares edges with 5 La, and corners with 2 La and 10 Rh (Rh–P–Rh 102 to 127°). Through its 4 P, Rh2 shares edges with 4 La and 6 Rh, and corners with 8 La and 4 Rh (Rh–P–Rh 124 to 125°).", "No lower state came from starting with parallel spins."]}, "run_times": {"relaxation_and_ground_state": ["r²SCAN single point, 5 runs (9 atoms): from 13 s (243 k-points, light settings) to 27 s (576 k-points) on 4 vCPUs (AMD EPYC), summing to 94 s.", "r²SCAN relaxation (9 atoms, 243 k-points, 6 steps): 32 s on 4 vCPUs (AMD EPYC).", "r²SCAN single point with band energies (9 atoms, 256 k-points, bands at 157 k-points): 15 s on 16 vCPUs (AMD EPYC).", "Together these used 12 vCPU-minutes."]}}